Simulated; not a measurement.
{"property": "capture of carriers at a defect's level", "host": "α-Al₂O₃", "formula": "Al2O3", "space_group": "R-3c", "defect": "N on a site of O next to N on a site of O", "symbol": "N_O–N_O", "level": "(-1/-2)", "method": "Every value is calculated by DFT, and not measured, in our plane-wave PAW DFT code. Each is under its method's name: the screened hybrid HSE06; DD-r²SCAN, which is r²SCAN with a share of 1/ε∞ = 0.322 of unscreened exact exchange; the middle-range hybrid HISS; or plain r²SCAN, whose gap is too narrow. The cell has 190 sites, on r²SCAN's lattice, with one mean-value k-point and smooth cutoffs centred on 510 eV (HSE06 and HISS) and 540 eV (DD-r²SCAN and r²SCAN). Each charge's start came from a search of many sites, shapes and spins in r²SCAN and HSE06, on an earlier build. HSE06 relaxed those starts. To find two states that a downhill path joins, one charge's structure is then given the other charge and relaxed. Each method relaxed both states at those spins, and followed each along the line through the minima, with closed shells kept unpolarised. Lower electronic states were searched for at both minima's structures, and not at the other points. The points take a looser SCF tolerance than the default, which moved a test's energy by under 0.2 meV. Where the carrier leaves its orbital on the defect, the difference of the two curves is extended as a straight line. Levels have Kumagai and Oba's correction (Phys. Rev. B 89, 195205), and count from that method's own band edges. The ions beyond the cell are added, as a second vibration that a point charge displaces, to the relaxation energies, Huang–Rhys factors, light, barriers and cross-sections. Cross-sections follow Alkauskas, Yan and Van de Walle (Phys. Rev. B 90, 075202), on each method's anharmonic curves. All take HSE06's electron–phonon coupling with the bands within 26 meV of the edge, uncorrected for the cell's charge, and a point charge's Sommerfeld factor at HSE06's harmonic mean mass. That analysis is by our own code. There is no spin–orbit coupling, dispersion term, vibrational entropy or narrowing of the gap by vibrations.", "lab_check": {"result": "This kind missed most of the marks that were set before it was compared with measurements. Only its levels passed. The figures are HSE06's, mostly for Si, Ge and GaN, and no gate oxide or silicon nitride was checked.", "levels": "Passed in HSE06 and DD-r²SCAN, and missed in the other two. 55 of 57 were found, and missed by 0.13 eV on average (10% of the gap), and by up to 0.67. DD-r²SCAN's missed by 0.13, HISS's by 0.18 and r²SCAN's by 0.28. Differences within a host missed by 0.14 eV, which is 90% of their mean size, though those over 0.2 eV had the right sign in 93% of pairs. The only three in oxides (Ga₂O₃ and ZnO) were all about 0.4 eV too shallow (34 to 71% of their depth). HSE06's gaps of GaN and AlN are 8% too narrow, and the other hybrids' 5 to 16% too wide. Oxides' gaps may be further off.", "relaxation_energies": "Missed. 20 were too large by 0.17 eV on average (53% of the measured mean), as an offset and not a factor, and the other hybrids' were larger still. In GaN about 0.07 eV of that comes from how the measured ones are defined. Changes within a host were good to 28%, and those over 0.1 eV had the right sign in 96% of pairs. Ten phonon energies were 37% too low, largely as they leave out the ions beyond the cell.", "light": "Missed. All 16 energies were too low, by 0.45 eV on average (17%; DD-r²SCAN's missed by 12% and HISS's by 11%) and by up to 1.3 in ZnO, though changes over 0.2 eV within a host all had the right sign. Ten widths in GaN were within 11% on average, but their order was unreliable.", "cross_sections": "Missed badly. 30 of 44 got a value. The 16 that release under three times their relaxation energy were off by a median factor of 10, and by up to 10⁵. The other 14 were off by a median factor of about 6,000, and by up to 10¹⁰ or more, nearly all too low, as were all 7 at attractive centres.", "barriers": "Missed. The cross-sections' own had a value for only 11, which missed by 0.02 eV on average, or as much as their size. Of the 16 classical barriers on the curves, 8 were under 0.1 eV, and the rest were 0.12 to 2.3 eV. So a high barrier or a small cross-section here doesn't show that the real capture is slow."}, "known_error": "A random sample, of 69 levels of 25 defects, was repeated in HSE06 in a cell about twice as large, at one k-point. In gaps over 2 eV the levels moved by 0.3% of the gap on average, the relaxation energies by 1.5% of their mean and the barriers by 5% of theirs. In narrower gaps those were 1.3%, 7% and 27%, the last mostly in a few cases. Cross-sections typically moved under twofold, but at worst by over 10⁵ (in Ge). By the later, fuller set of those repeats, about one in nine distances between the minima, and one in seven Huang–Rhys factors, moved by 10% or more. Searching 26 crossings in all coordinates changed their barriers by about 20% of their mean, and lowered 5 by over 0.1 eV. In a small cell, VASP's HSE06 repeated 172 sums of the two relaxation energies to 0.3% of their mean in the wider gaps, and to 0.5% in the narrower. In one more it ended in another electronic state, and was 55% higher. A barrier that rests on an extended curve is rough. Searching 61 defects again, with three times the random moves, found a lower state at 7 of their 183 stable charges (4%).", "definitions": "Q is the mass-weighted distance along the straight line from the higher charge's minimum (x = 0) to the lower's (x = 1). A charge's relaxation energy is its energy at the other's structure above its own minimum. Its phonon energy is from the cell's curvature along Q about that minimum, and its Huang–Rhys factor counts the phonons in its relaxation. A barrier on the curves is the least classical energy at which the two states meet, with the carrier at its band's edge. Tunnelling or a crossing off the line can make a real activation energy far lower, and a repulsive centre's field adds to it. Marcus's is (released − λ)²/4λ, for the mean relaxation energy λ, where the two are within twofold. A capture is inverted if it releases more than the final charge's relaxation energy. Light's energies are vertical ones, between the level and that band's edge. They're given where they lie in the gap and both charges keep the carrier on the defect, and don't show that it glows. A width is at half height, for a Gaussian. It takes one vibration along the line for all those in the cell, and so is narrower than they would give wherever soft and stiff ones both take part. A cross-section is for direct capture by many phonons alone, into one final structure, and is the coefficient over √(3kT/m), with the density-of-states mass. It leaves out capture through excited or hydrogen-like states, other vibrations, Auger capture and light, so a real one can be far larger. The carrier is taken to be in its band, though many oxides trap holes by themselves. A host's atom between the sites, with an empty site beside it, has sometimes just swung aside by about 1 Å, with its bonds whole. A small v is a vacancy.", "notes_with_values_in_HSE06_unless_they_name_another_method": ["Some of these results are doubtful; see the notes after them."], "band_gap_eV": {"HSE06": 8.11, "DD-r²SCAN": 10.15, "HISS": 9.45, "r²SCAN": 7.15}, "level_above_valence_band_eV": {"HSE06": 3.44, "DD-r²SCAN": 4.6, "HISS": 4.09, "r²SCAN": 2.78}, "distance_between_the_minima_u½Å": {"HSE06": 1.45, "DD-r²SCAN": 1.54, "HISS": 1.54, "r²SCAN": 1.35}, "longest_move_of_an_atom_Å": {"HSE06": 0.16, "DD-r²SCAN": 0.16, "HISS": 0.16, "r²SCAN": 0.15}, "part_of_each_relaxation_energy_from_ions_beyond_the_cell_eV": 0.39, "states": [{"charge": -1, "net_spin_μB": 1, "structure_in_HSE06": "One N lies on a 4-fold site of O, with 4 Al at 1.89 to 2.00 Å. Those two atoms are 2.87 Å apart.", "relaxation_energy_eV": {"HSE06": 1.25, "DD-r²SCAN": 1.48, "HISS": 1.5, "r²SCAN": 1.13}, "phonon_energy_meV": {"HSE06": 61, "DD-r²SCAN": 63, "HISS": 64, "r²SCAN": 60}, "Huang_Rhys_factor": {"HSE06": 18.0, "DD-r²SCAN": 21.0, "HISS": 21.0, "r²SCAN": 16.0}}, {"charge": -2, "net_spin_μB": 0, "structure_in_HSE06": "One N lies on a 4-fold site of O, with 4 Al at 1.81 to 1.89 Å. One N lies on a 4-fold site of O, with 4 Al at 1.82 to 1.88 Å. Those two atoms are 2.95 Å apart.", "relaxation_energy_eV": {"HSE06": 1.4, "DD-r²SCAN": 1.55, "HISS": 1.56, "r²SCAN": 1.24}, "phonon_energy_meV": {"HSE06": 64, "DD-r²SCAN": 65, "HISS": 65, "r²SCAN": 63}, "Huang_Rhys_factor": {"HSE06": 19.0, "DD-r²SCAN": 21.0, "HISS": 22.0, "r²SCAN": 17.0}}], "electron_capture": {"reaction": "N_O–N_O(-1) + e⁻ → N_O–N_O(-2)", "centre": "repulsive", "energy_released_eV": {"HSE06": 4.67, "DD-r²SCAN": 5.55, "HISS": 5.36, "r²SCAN": 4.37}, "barrier_on_the_curves_eV": {"DD-r²SCAN": "over 2.5"}, "Marcus's_barrier_eV": {"HSE06": 2.12, "DD-r²SCAN": "over 2.5", "HISS": 2.39, "r²SCAN": 2.13}, "emitted_light_eV": {"HSE06": 3.27, "DD-r²SCAN": 4.0, "HISS": 3.8, "r²SCAN": 3.12}, "its_width_at_0_K_eV": {"HSE06": 0.77, "DD-r²SCAN": 0.8, "HISS": 0.8, "r²SCAN": 0.74}, "absorbed_light_that_frees_the_carrier_eV": {"HSE06": 5.92, "DD-r²SCAN": 7.03, "HISS": 6.86, "r²SCAN": 5.5}, "doubts_on_the_cross_section": "In HSE06 the capture releases over three times its relaxation energy, where one vibration gives far too little, and other routes usually take over.", "direct_multiphonon_cross_section_at_300_K_cm²": {"HSE06": "under 1e-24", "DD-r²SCAN": "under 1e-24", "HISS": "under 1e-24", "r²SCAN": "under 1e-24"}, "in_HSE06": {"coupling_eV_per_u½Å": 0.0006, "coupling_taken_at": "N_O–N_O(-2)", "Sommerfeld_factor_at_300_K": 0.011}}, "hole_capture": {"reaction": "N_O–N_O(-2) + h⁺ → N_O–N_O(-1)", "centre": "attractive", "energy_released_eV": {"HSE06": 3.44, "DD-r²SCAN": 4.6, "HISS": 4.09, "r²SCAN": 2.78}, "barrier_rests_on_an_extended_curve_in": "HSE06, DD-r²SCAN, HISS and r²SCAN", "Marcus's_barrier_eV": {"HSE06": 0.85, "DD-r²SCAN": 1.57, "HISS": 1.07, "r²SCAN": 0.54}, "emitted_light_eV": {"HSE06": 2.19, "DD-r²SCAN": 3.11, "HISS": 2.59, "r²SCAN": 1.66}, "its_width_at_0_K_eV": {"HSE06": 0.66, "DD-r²SCAN": 0.74, "HISS": 0.75, "r²SCAN": 0.66}, "absorbed_light_that_frees_the_carrier_eV": {"HSE06": 4.84, "DD-r²SCAN": 6.15, "HISS": 5.65, "r²SCAN": 4.03}, "doubts_on_the_cross_section": "With the coupling at N_O–N_O(-2) instead, HSE06 gives 1.1e-24 cm². An attractive centre often captures much faster through its hydrogen-like states.", "direct_multiphonon_cross_section_at_300_K_cm²": {"HSE06": 1.6e-22, "DD-r²SCAN": "under 1e-24", "HISS": 1.2e-22, "r²SCAN": 4.2e-19}, "in_HSE06": {"coupling_eV_per_u½Å": 0.014, "coupling_taken_at": "N_O–N_O(-1)", "Sommerfeld_factor_at_300_K": 31.0, "coefficient_at_300_K_cm³_per_s": 1.3e-15, "cross_section_cm²": {"150 K": 1.8e-22, "450 K": 3.5e-22}, "its_activation_energy_near_300_K_eV": 0.02}}, "agreement_between_methods": {"the_level_lies": {"in the gap's lower half": "HSE06, DD-r²SCAN, HISS and r²SCAN"}, "the_lower_barrier_on_the_curves_is": {"the hole's": "HSE06, DD-r²SCAN, HISS and r²SCAN"}, "the_electron's_capture_is": {"inverted": "HSE06, DD-r²SCAN, HISS and r²SCAN"}, "the_hole's_capture_is": {"inverted": "HSE06, DD-r²SCAN, HISS and r²SCAN"}, "range_of_λ_among_the_hybrids_as_percent_of_its_mean": 14}, "atoms_in_HSE06": {"orbital_that_takes_the_carrier": "By Löwdin's projections at x = 0.5 and one k-point, which can make like atoms differ, it has 63% on N1 (mostly p) and 15% on N2 (mostly p), and 1% on the half of the atoms that is furthest from the defect.", "bonds_and_near_distances_that_change_most_Å_from_-1_to_-2": ["Al2–O1 1.968 → 2.109", "Al2–O2 1.995 → 2.105", "Al7–N1 1.997 → 1.888", "Al6–N1 1.989 → 1.881", "Al3–O3 1.938 → 2.023", "Al3–N1 1.888 → 1.806"], "columns": "atom | place at x = 0, in Å from the defect's middle | move to x = 1, in Å | moments at x = 0 and 1, in μB | Bader charges likewise", "nearest_atoms": ["N1 | -1.19 -0.80 0.00 | 0.00 -0.06 0.00 | 0.65 0.00 | -1.78 -2.43", "N2 | 1.19 0.80 0.00 | 0.04 0.02 0.00 | 0.09 0.00 | -2.35 -2.43", "Al1 | 1.90 -0.68 -0.80 | 0.00 0.01 0.00 | 0.01 0.00 | 2.57 2.57", "Al2 | -0.43 0.72 0.85 | 0.01 -0.08 -0.13 | 0.03 0.00 | 2.55 2.55", "Al3 | -2.85 -0.67 -0.89 | 0.05 -0.03 0.09 | 0.03 0.00 | 2.57 2.56", "Al4 | 1.90 2.00 -1.30 | 0.02 0.00 0.01 | 0.00 0.00 | 2.57 2.57", "Al5 | 1.90 2.01 1.29 | -0.01 0.00 0.00 | 0.01 0.00 | 2.57 2.57", "Al6 | -0.39 -2.05 1.32 | -0.08 0.03 -0.03 | 0.03 0.00 | 2.58 2.57", "Al7 | -0.48 -2.11 -1.33 | 0.00 0.08 0.03 | 0.03 0.00 | 2.58 2.57", "O1 | 0.26 1.96 2.21 | 0.00 0.00 -0.01 | 0.00 0.00 | -1.73 -1.73", "O2 | -1.92 0.70 2.19 | -0.01 0.00 0.01 | 0.01 0.00 | -1.73 -1.73", "O3 | -4.30 -0.70 -2.18 | 0.00 0.00 0.01 | 0.00 0.00 | -1.73 -1.73"]}, "curves_in_HSE06": {"columns": "x | Q in u½Å | the cell's energy in eV above its own minimum, of N_O–N_O(-1) | of N_O–N_O(-2). Brackets mark a point that the curve leaves out, as one charge's electrons are changing their state there or before it, and a dash one that wasn't obtained.", "points": ["-1.62 | -2.36 | 2.605 | 6.742", "-1.20 | -1.74 | 1.404 | 4.756", "-0.79 | -1.15 | 0.604 | 3.172", "-0.39 | -0.57 | 0.145 | 1.925", "0.00 | 0.00 | 0.000 | 1.004", "0.25 | 0.36 | 0.058 | 0.568", "0.50 | 0.73 | 0.228 | 0.254", "0.75 | 1.09 | 0.499 | 0.064", "1.00 | 1.45 | 0.851 | 0.000", "1.37 | 2.00 | 1.471 | 0.143", "1.76 | 2.56 | (2.241) | 0.604", "2.15 | 3.13 | – | 1.405", "2.56 | 3.72 | – | 2.606"]}, "host_crystal": {"primitive_cell_Å": ["-4.7596 0.0000 0.0000", "2.3798 -4.1219 0.0000", "-2.3798 1.3740 4.3321"], "supercell_matrix": [[-2, -3, -1], [0, 2, -1], [3, 0, -1]], "nearest_image_Å": 12.7, "means_over_directions_in_r²SCAN": {"optical_permittivity": 3.1, "static_permittivity": 10.1, "mean_longitudinal_optical_phonon_meV": 108}, "masses_of_one_band_and_valley_in_HSE06": {"electron": {"density_of_states": 0.38, "harmonic_mean": 0.38}, "hole": {"density_of_states": 2.1, "harmonic_mean": 0.9}}}, "notes_on_the_results": {"notes_with_values_in_HSE06_unless_they_name_another_method": ["This N_O–N_O(-1) lies 0.25 eV above the lowest that was found at that charge, and so is metastable. The level between the two charges' lowest states is at 3.69 eV from the valence band's edge.", "In the search for starts this pair at -2 lay above its separated parts at every Fermi level, so there it isn't bound, and would last only while they can't move."]}, "run_times": ["HSE06 relaxation and search for lower electronic states in our DFT code, 4 runs (190 atoms): 20 to 27 s each on one H100.", "HSE06 in our DFT code: both charges' relaxations, the points of both curves, and the searches for lower electronic states (190 atoms): 138 s on one H100.", "HSE06 relaxation of the perfect supercell, and band edges in the primitive cell, in our DFT code (190 atoms): 22 s on one H200.", "HSE06 electron–phonon couplings with the band edges in our DFT code (190 atoms): 127 s on one H100.", "DD-r²SCAN in our DFT code: both charges' relaxations, the points of both curves, and the searches for lower electronic states (190 atoms): 197 s on one H100.", "DD-r²SCAN relaxation of the perfect supercell, and band edges in the primitive cell, in our DFT code (190 atoms): 14 s on one H200.", "HISS in our DFT code: both charges' relaxations, the points of both curves, and the searches for lower electronic states (190 atoms): 192 s on one H100.", "HISS relaxation of the perfect supercell, and band edges in the primitive cell, in our DFT code (190 atoms): 28 s on one H200.", "r²SCAN in our DFT code: both charges' relaxations, the points of both curves, and the searches for lower electronic states (190 atoms): 691 s on 32 vCPUs (AMD EPYC 9755).", "r²SCAN relaxation of the perfect supercell, and band edges in the primitive cell, in our DFT code (190 atoms): 12 s on 32 vCPUs (AMD EPYC)."]}